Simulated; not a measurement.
{"formula": "TiPdSn", "space_group": "F-43m", "property": "infrared spectrum", "method": {"name": "r²SCAN, from the harmonic vibrations at Γ and the Born charges", "program": "dft", "known_error": "In our tests of r²SCAN on 200 measured infrared and Raman lines of 41 crystals, half of the frequencies were within 1.6% and nine in ten within 7%, soft ones worst, but no intensity was compared with a measurement."}, "notes": ["By symmetry, the optical modes are 2T2, seen in both Raman and infrared spectra.", "The lines are at their harmonic, transverse frequencies. Stability away from Γ wasn't calculated. Intensities are areas, averaged over directions and for a mole of the formula as it's written. A relative one has the largest as 100. Only the main shares of the kinetic energy are given.", "The values leave out spin–orbit coupling.", "The remaining notes are on the crystal's structure and ground state.", "In an intermetallic compound, boride, carbide or silicide of a transition metal, the gap in r²SCAN can be too wide as well as too narrow."], "structure": {"cell": {"a": 6.17}, "sites": [["Ti", "4a", 0, 0, 0], ["Pd", "4c", 0.25, 0.25, 0.25], ["Sn", "4b", 0.5, 0.5, 0.5]], "relaxed_in": "r²SCAN", "starting_structure": "a calculated one from the Materials Project"}, "values": {"infrared_active_lines": 2, "strongest_line_cm-1": 218, "its_intensity_km_per_mol": 875, "total_intensity_km_per_mol": 912, "highest_polar_longitudinal_frequency_cm-1": 243, "lines": [{"frequency_cm-1": 191, "symmetry": "T2", "relative_intensity": 4, "raman_active": true, "kinetic_energy": "Sn 56%, Pd 29%"}, {"frequency_cm-1": 218, "symmetry": "T2", "relative_intensity": 100, "raman_active": true, "kinetic_energy": "Ti 68%, Pd 32%"}]}, "ground_state": {"method": "r²SCAN", "program": "dft", "energy_above_hull_meV_per_atom": 0, "magnetic_order": "none"}, "notes_on_the_results": {"notes": ["The Born charges, as means over directions and each element's atoms, are 2.82 for Ti, −3.83 for Pd and 1.01 for Sn. A flat surface's strongest phonon polariton, at which the permittivity is −1, lies at 242 cm⁻¹."]}, "run_times": {"this_property": ["r²SCAN DFPT Γ-point phonons, permittivity and Born charges with their ground state (3 atoms, 7×7×7 k-mesh, further k-points of its own for the field's response): 11 s on 4 vCPUs (Intel Xeon 6975P-C)."]}}